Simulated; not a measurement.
{"formula": "TlRuO3", "space_group": "R-3", "property": "effective masses", "method": {"name": "r²SCAN+rVV10 without spin–orbit coupling or phonons, as the bare bands' conductivity masses, averaged over each edge's carriers at 300 K", "program": "The DFT code and BoltzTraP2 26.3.1"}, "notes": ["A carrier's mass is the harmonic mean over directions.", "The distance to the next band is the least at one k-point, among the states within 0.1 eV of the edge.", "Spin–orbit coupling on its heavy atoms can change the masses markedly.", "The moments are held in their order, which a real crystal may have lost at 300 K. Another order, even of nearly the same energy, can halve or double a heavy mass.", "Coordinates of k are in the reciprocal axes of the conventional cell.", "The remaining notes are on the crystal's structure and ground state.", "Without a U, the gap in r²SCAN+rVV10 of a compound with moments on an open d shell can be several times too narrow.", "The magnetic orders were compared without spin–orbit coupling, which is strong on Ru, and can change which is lowest.", "r²SCAN+rVV10 can choose the wrong magnetic order, or give one to a crystal that really has none."], "caution": "Some of these results are doubtful; see the notes after them.", "values": {"electron_mass_mₑ": 5.5, "electron_masses_by_direction_mₑ": {"in the ab plane": 5.9, "along c": 4.9}, "electron_density_of_states_mass_mₑ": 16, "effective_density_of_conduction_states_at_300_K_per_cm3": 1.6e+21, "conduction_bottom_at": "near k = (0.62, −0.26, 0.06)", "distance_to_the_next_conduction_band_of_its_spin_eV": 0.19, "hole_mass_mₑ": 0.59, "hole_masses_by_direction_mₑ": {"in the ab plane": 0.48, "along c": 1.1}, "hole_density_of_states_mass_mₑ": 0.63, "effective_density_of_valence_states_at_300_K_per_cm3": 1.3e+19, "valence_top_at": "Γ", "distance_to_the_next_valence_band_of_its_spin_eV": 0.77}, "structure": {"cell": {"a": 5.26, "c": 19.741}, "sites": [["Tl", "6c", 0, 0, 0.1251], ["Ru", "6c", 0, 0, 0.3335], ["O", "18f", 0.0002, 0.3848, 0.9466]], "relaxed_in": "r²SCAN+rVV10", "starting_structure": "a calculated one from the Alexandria database"}, "ground_state": {"method": "r²SCAN+rVV10", "program": "dft", "energy_above_hull_meV_per_atom": 27, "magnetic_order": "antiferromagnetic"}, "notes_on_the_results": {"notes": ["The conduction band comes within 0.02 eV of its bottom at a point near k = (0.62, −0.26, 0.02) too.", "The gap of these bands, 0.53 eV, is well under HSE06's, 0.99, but HSE06 can overstate the gaps of such compounds, so either may be the nearer.", "The real crystal may be a metal, without these band edges.", "The remaining notes are on the crystal's structure and ground state.", "Learned potentials relaxed some other structures of this formula and put them higher, and DFT didn't calculate them, so one may still be lower."], "on_the_method": {"known_error": "We have no test on magnets or on bands as narrow as its electrons', whose masses depend strongly on the functional, and whose real carriers often hop as small polarons."}}, "run_times": {"this_property": ["r²SCAN+rVV10 single point with band energies, 6 runs (10 atoms, 245 k-points, spin-polarised): from 20 s (bands at 299 k-points) to 56 s (bands at 181 k-points) on 16 vCPUs, summing to 2.7 min.", "BoltzTraP2, band interpolation and Boltzmann transport (10 atoms, 8 bands, 710 irreducible k-points): 28 s on 4 vCPUs (AMD EPYC).", "Together these used 46 vCPU-minutes."]}}